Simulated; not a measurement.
{"formula": "CuI", "space_group": "F-43m", "property": "the band gap in LAK, TASK, mTASK or HLE17, semilocal stand-ins for a hybrid", "method": {"name": "a meta-GGA made for gaps, starting from the crystal as relaxed in r²SCAN+rVV10", "program": "VASP 6.6.1", "settings": {"functional": "LAK"}, "run_in": "LAK", "in_general": "Each meta-GGA is self-consistent on the ground state's structure and magnetic order, without spin–orbit coupling. In our tests against measured gaps, mean errors for s–p semiconductors and wide-gap insulators were: TASK +0.1 and −0.5 eV, mTASK +0.4 and +0.5, LAK −0.2 and −2.4, HLE17 −0.3 and −1.7, and r²SCAN −0.6 and −2.5. All were low for oxides with empty d shells, and TASK averaged −0.7 in oxides and fluorides. VASP gives the levels, and our own scripts find the band edges. Any check in GPAW calls Libxc through a wrapper of our own for LAK and HLE17, and makes some of its PAW files afresh."}, "structure": {"cell": {"a": 5.981}, "sites": [["Cu", "4a", 0, 0, 0], ["I", "4c", 0.25, 0.25, 0.25]], "relaxed_in": "r²SCAN+rVV10", "starting_structure": "a measured one from the Crystallography Open Database"}, "values": {"band_gap_in_LAK_in_eV": 1.97, "excess_of_the_least_direct_gap_over_the_band_gap_in_LAK_in_eV": 0}, "notes_on_the_results": {"notes": ["Band gap in LAK, by VASP, on the structure that r²SCAN+rVV10 gave: 1.97 eV, direct, at Γ.", "Band gap in r²SCAN+rVV10 itself, by our DFT code in the ground state: 1.67 eV, direct, at Γ."]}, "run_times": {"this_calculation": ["VASP, LAK ground state and band-edge search (2 atoms, 6×6×6 k-mesh): 48 s on 16 vCPUs (AMD EPYC)."]}}